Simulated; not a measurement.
{"formula": "NbVNi3", "space_group": "Cmcm", "property": "altermagnetism and spin splitting", "method": {"name": "r²SCAN", "program": "dft", "known_error": "Its classing of a given order agreed with a second analysis for all 137 antiferromagnets in our tests, so it is as sure as the calculated order and structure."}, "caution": "The crystal's structure or ground state is in some doubt; see the notes after the results.", "values": {"is_altermagnet": false, "largest_spin_moment_within_a_sphere_μB": 0.3}, "structure": {"cell": {"a": 3.698, "b": 13.751, "c": 4.907}, "sites": [["Nb", "4c", 0, 0.2165, 0.25], ["V", "4c", 0, 0.0071, 0.25], ["Ni", "4c", 0, 0.836, 0.25], ["Ni", "8f", 0, 0.4077, 0.5002]], "relaxed_in": "r²SCAN", "starting_structure": "a calculated one from the Alexandria database"}, "ground_state": {"method": "r²SCAN", "program": "dft", "energy_above_hull_meV_per_atom": 88, "magnetic_order": "antiferromagnetic", "kind_of_order_is_decided_in_this_method": false}, "notes_on_the_results": {"notes": ["In the calculated order, spins are opposed in all of the V–V pairs at 2.46 Å. The real crystal's pattern can be another.", "It isn't an altermagnet, since an inversion takes one spin's atoms to the other's, which makes the two spins' bands the same at every k-point. None of the orders that were searched is one.", "The remaining notes are on the crystal's structure and ground state.", "The magnetic order is undecided, since the lowest states are too close to rank with confidence. DFT often gives a metal weak moments that the real one lacks, so this one's may not be real."]}}